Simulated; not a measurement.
{"reaction": "SbH2(vinyl) → SbH2 + vinyl", "what": "Loss of vinyl from dihydrido(vinyl)antimony as a radical, in the gas", "ligands": {"vinyl": "vinyl"}, "about": "Each species is calculated as one uncharged molecule in vacuum, in its lowest form found, whatever its form in a real solid, liquid or vapour. Molecules are chosen to fill series, and some have never been made.", "series": ["Loss of vinyl from MH2(vinyl) as a radical, in the gas", "Loss of X from SbH2X as a radical, in the gas", "Loss of vinyl from Sb(vinyl)Z2 as a radical, in the gas"], "method": {"program": "The DFT code, in Gaussian basis sets, with all electrons and scalar relativity (X2C).", "structures": "Shapes, conformers and spins were searched with the learned potential OrbMol-v2. The lowest few of each spin were then relaxed in PBE0-D3(BJ), which also gave the harmonic vibrations. That used x2c-TZVPPall on C and H, and the energies' basis on other atoms.", "energies": "Single points on those structures, each with a search for lower electronic states, in x2c-TZVPPall (quadruple zeta from K on) with added diffuse functions, and with no counterpoise correction. Open shells are unrestricted, and so is a singlet where that lowers it. Each species has the spin that is lowest in ωB97M-V, which is the main method. ωB97M(2) is a double hybrid.", "CCSD(T)": "On restricted Hartree–Fock orbitals, in x2c-TZVPPall, plus MP2's change on going to x2c-QZVPPall with added diffuse functions. Hf to Hg instead have cc-pwCVTZ-PP and cc-pwCVQZ-PP, with core potentials. The valence is correlated, with any shells just under it, and the rest is frozen. It isn't extrapolated to a complete basis.", "thermal_terms": "An ideal gas at 1 bar, of rigid rotors with PBE0-D3(BJ)'s unscaled harmonic vibrations. The entropy of modes under about 100 cm⁻¹ is damped by Grimme's formula. Only one conformer counts, so entropies and free energies of floppy molecules are rough. All the methods share these terms, and the spin–orbit shift.", "charges_and_bond_orders": "Intrinsic charges and spin populations come from the DFT code's own form of intrinsic atomic orbitals, and bond orders are Wiberg–Mayer indices in similar orbitals.", "spin_orbit_coupling": "Its shift is that of self-consistent two-component PBE0, in a triple-zeta basis with spin–orbit core potentials on heavy atoms. A light degenerate radical has its first-order lowering instead, and a free F, Cl or Br atom has its hydride's shift plus that lowering (an atom's from the DFT code's built-in PBE atom)."}, "check_against_measurements": "This reaction counts as unchecked, as the check had too few cases like it. On 36 measured main-group bond enthalpies (nearly all to H, halogens or alkyls, and none of them to Ga or In), ωB97M-V is off by a mean of 10 kJ/mol (3.1%), and passes the marks that were set beforehand.", "check_of_the_search": "Of 139 random reactions that were searched again, with 2.5 times the effort and other random starts, 0 of 263 species and 2 of 32 saddles came out over 4 kJ/mol lower. The largest fall in a barrier was 41 kJ/mol (13%). The reaction enthalpies moved by a mean of 0.1 kJ/mol (0.04%). That leaves out 1 whose repeat hadn't ended.", "products_less_reactants": {"enthalpy_at_298_K_kJ_per_mol": {"ωB97M-V": 268.4, "PBE0-D3(BJ)": 264.4, "r²SCAN-D4": 247.3, "ωB97M(2)": 276.6, "CCSD(T)": 269.9}, "agreement": "The 5 values agree on its sign. They span 29 kJ/mol, or 11% of ωB97M-V's.", "its_parts_kJ_per_mol": {"ωB97M-V electronic energy": 284.5, "spin–orbit shift": -0.9, "PBE0-D3(BJ) zero-point energy": -20.4, "heating to 298 K": 5.1}, "PBE0-D3(BJ)_entropy_at_298_K_J_per_mol_K": 163, "ωB97M-V_Gibbs_energy_at_1_bar_kJ_per_mol": {"298 K": 220, "500 K": 186, "700 K": 154}, "D3(BJ)_dispersion's_part_of_PBE0's_value_kJ_per_mol": 7.5}, "the_broken_bond_in_PBE0-D3(BJ)": {"ligand": "vinyl", "distances_Å": {"Sb–C": 2.136}, "bond_order": 0.95, "relaxed_force_constant_N_per_m": 225, "ligand's_intrinsic_charge_e": -0.23, "ligand's_Bader_charge_e": -0.37, "electronic_energy_to_part_the_unrelaxed_fragments_kJ_per_mol": 295, "their_relaxation_afterwards_kJ_per_mol": {"the rest": 0, "the ligand": -15}}, "ceilings_on_the_rate": {"method": "A rough ceiling, as no path was searched: the equilibrium constant, times the rate at which the two products would rejoin if every collision of hard spheres 5 Å across did so, and at most kT/h. A barrier to rejoining, a change of spin or the need to line up makes the real rate lower, perhaps by powers of ten. It's the forward rate alone, in the high-pressure limit, so a small molecule at a reactor's pressure can be far slower, and a surface far faster. The rates aren't checked against measurements, and an error of 10 kJ/mol changes one 8-fold at 300 °C. The methods share their entropies, whose error can be tenfold too, and isn't in the spread.", "200 °C": {"log10_of_the_rate_per_s": {"ωB97M-V": -11.2, "PBE0-D3(BJ)": -10.7, "r²SCAN-D4": -8.8, "ωB97M(2)": -12.1, "CCSD(T)": -11.3}, "spread_across_methods_in_powers_of_ten": 3.2, "in_ωB97M-V": {"set_by": "the products' parting", "ΔH_kJ_per_mol": 268, "log10_of_the_prefactor_of_exp(−ΔH/RT)_per_s": 18.4}}, "300 °C": {"log10_of_the_rate_per_s": {"ωB97M-V": -6.0, "PBE0-D3(BJ)": -5.7, "r²SCAN-D4": -4.1, "ωB97M(2)": -6.8, "CCSD(T)": -6.2}, "spread_across_methods_in_powers_of_ten": 2.7, "in_ωB97M-V": {"set_by": "the products' parting", "ΔH_kJ_per_mol": 268, "log10_of_the_prefactor_of_exp(−ΔH/RT)_per_s": 18.4}}, "400 °C": {"log10_of_the_rate_per_s": {"ωB97M-V": -2.4, "PBE0-D3(BJ)": -2.1, "r²SCAN-D4": -0.8, "ωB97M(2)": -3.1, "CCSD(T)": -2.5}, "spread_across_methods_in_powers_of_ten": 2.3, "in_ωB97M-V": {"set_by": "the products' parting", "ΔH_kJ_per_mol": 267, "log10_of_the_prefactor_of_exp(−ΔH/RT)_per_s": 18.3}}}, "species": [{"species": "SbH2(vinyl)", "name": "dihydrido(vinyl)antimony", "formula": "C2H5Sb", "spin": "singlet", "starts_relaxed": {"by the learned potential": 32, "by DFT, until clearly higher": 4}, "in_PBE0-D3(BJ)": {"bonds_to_the_centre": [{"ligand": "H", "count": 2, "distances_Å": {"Sb–H": 1.713}, "bond_order": 0.97, "relaxed_force_constant_N_per_m": 223, "ligand's_intrinsic_charge_e": -0.1}, {"ligand": "vinyl", "count": 1, "distances_Å": {"Sb–C": 2.136}, "bond_order": 0.95, "relaxed_force_constant_N_per_m": 225, "ligand's_intrinsic_charge_e": -0.23}], "angles_degrees": {"C–Sb–H": [94], "H–Sb–H": [91]}, "centre's_charge_e": {"intrinsic": 0.43, "Bader": 1.03}, "dipole_moment_D": 0.66, "highest_filled_level_eV": -7.2, "orbital_gap_eV": 6.69, "zero_point_energy_kJ_per_mol": 145.0, "entropy_at_298_K_J_per_mol_K": 305, "strongest_harmonic_infrared_bands_[cm⁻¹,km/mol]": [[639, 57], [680, 29], [835, 31], [991, 32], [1947, 338]], "atoms_Å": "Sb 0.000 0.000 0.000; H -0.558 -1.085 1.202; H -0.147 1.311 1.091; C 2.948 -0.518 -0.544; C 2.066 -0.333 0.428; H 2.664 -0.510 -1.592; H 4.001 -0.686 -0.335; H 2.390 -0.347 1.464"}}, {"species": "SbH2", "name": "antimony dihydride", "formula": "H2Sb", "spin": "doublet", "⟨S²⟩_in_ωB97M-V": 0.754, "starts_relaxed": {"by the learned potential": 8, "by DFT, until clearly higher": 3}, "in_PBE0-D3(BJ)": {"bonds_to_the_centre": [{"ligand": "H", "count": 2, "distances_Å": {"Sb–H": 1.712}, "bond_order": 0.99, "relaxed_force_constant_N_per_m": 225, "ligand's_intrinsic_charge_e": -0.09}], "angles_degrees": {"H–Sb–H": [90]}, "centre's_charge_e": {"intrinsic": 0.17, "Bader": 0.66}, "centre's_intrinsic_spin_population": 1.05, "dipole_moment_D": 0.24, "highest_filled_level_eV": -6.38, "orbital_gap_eV": 3.27, "zero_point_energy_kJ_per_mol": 28.4, "entropy_at_298_K_J_per_mol_K": 235, "strongest_harmonic_infrared_bands_[cm⁻¹,km/mol]": [[839, 34], [1955, 329]], "atoms_Å": "Sb 0.000 0.000 0.000; H -0.379 -0.362 1.630; H 1.387 -0.999 0.090"}}, {"species": "vinyl", "name": "vinyl radical", "formula": "C2H3", "smiles": "[CH]=C", "spin": "doublet", "⟨S²⟩_in_ωB97M-V": 0.762}], "run_times": ["search over shapes, conformers and spins, with the learned potential OrbMol-v2, 3 runs (3 to 8 atoms): 14 to 45 s each on 4 vCPUs (AMD EPYC).", "PBE0-D3(BJ) relaxations and vibrations, in the DFT code, 3 runs (3 to 8 atoms): 19 to 197 s each on 4 vCPUs (AMD EPYC).", "single points in four functionals, with PBE0's charges and bond orders, in the DFT code, 3 runs (3 to 8 atoms): 16 to 58 s each on 4 vCPUs (AMD EPYC).", "PBE0 single points without and with spin–orbit coupling, in the DFT code, 3 runs (3 to 8 atoms): 5 to 9 s each on 4 vCPUs (AMD EPYC).", "CCSD(T) in a triple-zeta basis, and MP2 in a quadruple-zeta one, in the DFT code (8 atoms): 23 s on 8 vCPUs (AMD EPYC).", "CCSD(T) in a triple-zeta basis, and MP2 in a quadruple-zeta one, in the DFT code, 2 runs (3 to 5 atoms): 6 to 8 s each on 4 vCPUs (AMD EPYC).", "PBE0-D3(BJ) single points of the two unrelaxed fragments, in the DFT code (3 atoms): 6 s on 4 vCPUs (AMD EPYC)."]}